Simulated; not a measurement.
{"formula": "LiSrAuS2", "space_group": "P2/c", "property": "relaxed structure and formation energy", "method": {"name": "r²SCAN", "program": "dft", "known_error": "On compounds other than oxides and halides in our tests, it missed measured formation enthalpies by 0.06 eV per atom and volumes by 1.6% on average. Its competing phases and elements may have used any of our builds. Put on one zero, their energies agreed within 0.13 meV per atom in nine of ten, but about one magnetic run in fifty ended in another state."}, "notes": ["A learned potential took the relaxation's first steps, and DFT finished it. No distortion of lower symmetry was looked for, except any that an order of spins or orbitals brings, so the crystal may be unstable against one.", "The values with spin–orbit coupling rest on a further run, with no atom moved. All the others leave it out.", "The hull is built from a list of measured and predicted phases of these elements, in the same method. Most of those were relaxed by a learned potential and then loosely by DFT, which in a few left the potential's cell as it was.", "In our tests the cohesive energies of 22 transition metals missed by 0.4 eV per atom on average, and a compound carries its elements' errors in proportion.", "Our list of phases has no other structure of this formula, so none was compared.", "The gap in r²SCAN is typically 20 to 30% too narrow, by our tests.", "With spin–orbit coupling a gap in r²SCAN is usually too narrow, so it needn't be nearer the real one than the gap without."], "values": {"formation_energy_eV_per_atom": -1.445, "energy_above_hull_meV_per_atom": 37, "cohesive_energy_eV_per_atom": 3.99, "band_gap_eV": 2.44, "gap_is_direct": false, "least_direct_gap_eV": 2.83, "density_g_per_cm3": 5.19, "volume_Å3_per_atom": 22.76, "magnetic_order": "none", "formation_energy_with_spin_orbit_eV_per_atom": -1.44, "band_gap_with_spin_orbit_eV": 2.33, "least_direct_gap_with_spin_orbit_eV": 2.69, "dimensions_of_bonding": 3, "is_polar": false, "nearest_neighbours_Å": {"Au–S": 2.3, "Li–S": 2.56, "Sr–S": 2.97}, "neighbours": {"Li": "4 S (2 at 2.56 and 2 at 2.86 Å) and 2 Au at 2.90 Å [LiS₄, with angles of 95, 98, 135 and 147°]", "Sr": "6 S (2 at 2.97, 2 at 3.03 and 2 at 3.06 Å) [SrS₆ octahedron, angles 78 to 102°]", "Au": "2 S at 2.30 Å (180° apart) and 2 Li at 2.90 Å", "S": "1 Au at 2.30 Å, 2 Li at 2.56 and 2.86 Å and 3 Sr (1 at 2.97, 1 at 3.03 and 1 at 3.06 Å)"}, "shortest_distances_of_other_pairs_Å": {"Sr–Au": 3.56, "Au–Au": 3.68, "Li–Li": 3.68, "Li–Sr": 3.75}, "lowest_mixture_of_other_formulas": [{"formula": "LiAuS", "space_group": "Fddd", "share_of_atoms": 0.6, "formation_energy_eV_per_atom": -0.826, "structure_is_from": "the Materials Project"}, {"formula": "SrS", "space_group": "Fm-3m", "share_of_atoms": 0.4, "formation_energy_eV_per_atom": -2.464, "structure_is_from": "the Materials Project"}], "energy_above_that_mixture_meV_per_atom": 37}, "structure": {"cell": {"a": 6.872, "b": 4.669, "c": 7.35, "beta": 105.21}, "sites": [["Li", "2e", 0, 0.4818, 0.25], ["Sr", "2f", 0.5, 0.8052, 0.25], ["Au", "2a", 0, 0, 0], ["S", "4g", 0.2665, 0.3105, 0.0301]], "relaxed_in": "r²SCAN", "before_relaxation": {"source": "a calculated one from the Alexandria database", "space_group": "P2/c", "cell": {"a": 6.89, "b": 4.693, "c": 7.395, "beta": 104.72}, "sites": [["Li", "2e", 0, 0.4833, 0.25], ["Sr", "2f", 0.5, 0.8072, 0.25], ["Au", "2a", 0, 0, 0], ["S", "4g", 0.268, 0.3116, 0.0313]]}}, "notes_on_the_results": {"notes": ["Through its 4 S, Li shares edges with 2 Li and 2 Sr, and corners with 8 Sr. Through its 6 S, Sr shares edges with 2 Li and 6 Sr, and corners with 8 Li. That count leaves out Au.", "The formation energy is relative to bcc Li, fcc Sr (ferromagnetic in r²SCAN, unlike the real metal; the moments lower that metal by about 8 meV per Sr atom), fcc Au and orthorhombic S₈.", "No moments survive from a start with parallel spins.", "The band gap is indirect, from the zone-boundary point k = (0.5, 0, 0) to Γ. The least direct gap lies at the zone-boundary point k = (0.5, 0, 0). Here k is in the reciprocal axes of the conventional cell."]}, "run_times": {"relaxation_and_ground_state": ["The learned potential PET-MAD, first guess at the structure, which DFT may not use (10 atoms): 13 s on 4 vCPUs (AMD EPYC).", "r²SCAN single point, 3 runs (10 atoms): from 8 s (32 k-points) to 25 s (168 k-points) on 4 vCPUs (Intel Xeon), summing to 54 s.", "r²SCAN relaxation (10 atoms, 36 k-points, 6 steps): 23 s on 4 vCPUs (Intel Xeon).", "r²SCAN single point with band energies (10 atoms, 36 k-points, bands at 99 k-points): 11 s on 16 vCPUs (Intel Xeon).", "r²SCAN single point with band energies (10 atoms, 36 k-points, bands at 36 k-points): 19 s on 4 vCPUs (Intel Xeon).", "r²SCAN+SOC single point with band energies, 2 runs (10 atoms, 32 k-points): 4 s (with a search for the band edges over many further k-points) and 9 s (bands at 11 k-points) on 16 vCPUs.", "Together these used 14 vCPU-minutes."]}}